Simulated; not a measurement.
{"material": "amorphous Nb₀.₇Zr₀.₃O₂.₃₅ on InGaAs₂", "family": "amorphous insulators on silicon, germanium and other cubic channels", "design": {"channel": "InGaAs2", "host": "Nb", "guest": "Zr", "share": 0.3, "nitrogen": 0}, "what": "one periodic stack of amorphous Nb₀.₇Zr₀.₃O₂.₃₅ and InGaAs₂(001), with two interfaces", "formula": "Ga24In24Nb28Zr12As40O106", "method": "A stack is periodic, with two abrupt interfaces on InGaAs₂(001), and has no native oxide, interlayer, hydrogen or fixed charge. Both of the channel's faces end in Ga and In. The insulator has just enough extra anions to take the electrons of the faces' cut bonds. The channel is an unstrained, ordered cell of eight atoms, and not a random alloy. The insulator was melted and quenched between the faces by the learned potential PET-MAD, with every mass set to 25 u, under restraints that keep the channel whole, its back bonds free of anions, the anions apart and the film unpolarised. Then r²SCAN relaxed it for up to about eight steps at one k-point, with the channel's inner planes held, and lined up the two sides by the potentials at their atoms. The insulator's edges are medians over 6 cells of the glass alone, which PET-MAD quenched and r²SCAN relaxed. They are from PBE0 with 1/ε∞ of exact exchange, in one snapshot of PET-MAD's zero-point and 300 K vibrations. The channel's edges are HSE06's at r²SCAN's lattice, with the valence edge raised as spin–orbit coupling raises r²SCAN's. The code is our DFT code, but for the channel's lattice and spin–orbit shift and the glass's ε∞, which are VASP's.", "check_against_measurements": {"summary": "This method failed its check, against internal photoemission from one group on 12 channels and photoemission from seven groups on silicon. Between channels, a change in the insulator's conduction edge over the channel's valence edge was 0.68 eV off (root mean square), where 0.5 was allowed and predicting no change gives 0.70. A change of insulator was 0.69 eV off for electrons, against 0.64, and 0.87 for holes, against 0.92. Without silica, both were about twice as far off as predicting no change. Against internal photoemission, the conduction edges of insulators other than silica lay 0.5 eV too low on silicon, on average, and 0.5 eV too high on germanium. Barriers for holes were 0.7 eV too high on average, and Al₂O₃'s and HfO₂'s on silicon 0.9 to 2.3 eV too high. Nine of the alloy channels weren't compared, SiGe among them. The channel's gap, which the barrier for electrons subtracts, is unchecked, as are the density, the permittivity and the bonds.", "properties": {}}, "caveats": ["The potential feels no long-range field, and it sets where the ions near the interface end up, and so the interface's dipole. Melting eight pairs again in r²SCAN moved their mean barriers by up to 0.7 eV, and the standard errors leave that out.", "A stack has a gap if r²SCAN gives it over 0.3 eV at its one k-point. The others are averaged in, and the mean is unsound if they are the majority.", "By our own rule, a cell is partly crystallised if its cations' strongest Bragg peak is over half a perfect crystal's. Glassy ones have 0.15 to 0.4 of it, and some lie between.", "The hybrid's gaps of these glasses can miss those of real films by about 2 eV either way. Silica's is 9.9 eV against a measured 8.9 (Afanas'ev and Stesmans, 2000)."], "this_stack": {"electron_barrier_ev": 1.806, "hole_barrier_ev": 2.989, "r2scan_gap_at_one_k_point_ev": 1.497}, "mean_of_all_stacks": {"electron_barrier_ev": 1.512, "hole_barrier_ev": 3.283, "percent_with_a_gap": 100.0}, "partly_crystallised": false, "strongest_bragg_peak_of_the_cations": 0.255, "mean_atom_of_the_channel_faces": {"bonds_to_insulator_anions": 2.312, "bonds_to_insulator_cations": 0.0, "bonds_along_the_face": 0.0, "share_with_under_four_bonds": 0.0}, "largest_force_left_ev_angstrom": 0.14, "quench_ps": 13.8, "structure_from_learned_potential": {"lattice_angstrom": [[11.782, 0.0, 0.0], [0.0, 11.782, 0.0], [0.0, 0.0, 36.553]], "sites_fractional": [["Ga", 0.001, 0.9951, 0.4026], ["In", 0.2498, 0.2536, 0.4001], ["Ga", 0.0067, 0.5141, 0.3968], ["In", 0.1959, 0.7329, 0.4086], ["Ga", 0.4902, 0.0271, 0.4044], ["In", 0.7875, 0.2919, 0.3987], ["Ga", 0.4793, 0.4985, 0.4051], ["In", 0.7625, 0.776, 0.4039], ["As", 0.1159, 0.3761, 0.3606], ["As", 0.3874, 0.1374, 0.3593], ["As", 0.1101, 0.8723, 0.3607], ["As", 0.3775, 0.6434, 0.3696], ["As", 0.6163, 0.3857, 0.3653], ["As", 0.891, 0.13, 0.3639], ["As", 0.6065, 0.8854, 0.3674], ["As", 0.8797, 0.6377, 0.3615], ["Ga", 0.0039, 0.2507, 0.3214], ["In", 0.2515, 0.0011, 0.3231], ["Ga", 0.9981, 0.7509, 0.3206], ["In", 0.2577, 0.507, 0.3244], ["Ga", 0.5071, 0.2567, 0.3217], ["In", 0.748, 0.0017, 0.3245], ["Ga", 0.4997, 0.7545, 0.3251], ["In", 0.7509, 0.505, 0.3224], ["As", 0.1151, 0.125, 0.282], ["As", 0.385, 0.375, 0.282], ["As", 0.1151, 0.625, 0.282], ["As", 0.385, 0.875, 0.282], ["As", 0.6151, 0.125, 0.282], ["As", 0.885, 0.375, 0.282], ["As", 0.6151, 0.625, 0.282], ["As", 0.885, 0.875, 0.282], ["Ga", 0.0, 0.0, 0.2417], ["In", 0.25, 0.25, 0.2417], ["Ga", 0.0, 0.5, 0.2417], ["In", 0.25, 0.75, 0.2417], ["Ga", 0.5, 0.0, 0.2417], ["In", 0.75, 0.25, 0.2417], ["Ga", 0.5, 0.5, 0.2417], ["In", 0.75, 0.75, 0.2417], ["As", 0.1151, 0.375, 0.2014], ["As", 0.385, 0.125, 0.2014], ["As", 0.1151, 0.875, 0.2014], ["As", 0.385, 0.625, 0.2014], ["As", 0.6151, 0.375, 0.2014], ["As", 0.885, 0.125, 0.2014], ["As", 0.6151, 0.875, 0.2014], ["As", 0.885, 0.625, 0.2014], ["Ga", 0.0, 0.25, 0.1612], ["In", 0.25, 0.0, 0.1612], ["Ga", 0.0, 0.75, 0.1612], ["In", 0.25, 0.5, 0.1612], ["Ga", 0.5, 0.25, 0.1612], ["In", 0.75, 0.0, 0.1612], ["Ga", 0.5, 0.75, 0.1612], ["In", 0.75, 0.5, 0.1612], ["As", 0.1151, 0.125, 0.1209], ["As", 0.385, 0.375, 0.1209], ["As", 0.1151, 0.625, 0.1209], ["As", 0.385, 0.875, 0.1209], ["As", 0.6151, 0.125, 0.1209], ["As", 0.885, 0.375, 0.1209], ["As", 0.6151, 0.625, 0.1209], ["As", 0.885, 0.875, 0.1209], ["Ga", 0.9932, 0.0033, 0.0804], ["In", 0.2442, 0.2561, 0.0803], ["Ga", 0.9973, 0.5081, 0.0789], ["In", 0.2476, 0.7483, 0.0789], ["Ga", 0.4976, 0.0014, 0.0809], ["In", 0.747, 0.2541, 0.0808], ["Ga", 0.5016, 0.5036, 0.0796], ["In", 0.7459, 0.7537, 0.0788], ["As", 0.1269, 0.3952, 0.0395], ["As", 0.3798, 0.1242, 0.0427], ["As", 0.1054, 0.8763, 0.0412], ["As", 0.3909, 0.6306, 0.0361], ["As", 0.6152, 0.3796, 0.0389], ["As", 0.8777, 0.13, 0.0384], ["As", 0.6071, 0.8821, 0.0366], ["As", 0.8734, 0.6275, 0.0376], ["Ga", 0.0283, 0.2446, 0.0072], ["In", 0.2478, 0.9943, 0.0035], ["Ga", 0.9836, 0.7702, 0.999], ["In", 0.2955, 0.4883, 0.9916], ["Ga", 0.4876, 0.2543, 0.0034], ["In", 0.7004, 0.0493, 0.0002], ["Ga", 0.476, 0.7771, 0.994], ["In", 0.7695, 0.4675, 0.9946], ["Zr", 0.6583, 0.5283, 0.8417], ["O", 0.3255, 0.2322, 0.8545], ["O", 0.885, 0.6232, 0.7517], ["O", 0.0778, 0.2729, 0.5528], ["O", 0.5521, 0.6046, 0.8825], ["Zr", 0.6835, 0.8589, 0.6361], ["O", 0.5576, 0.3791, 0.8317], ["O", 0.3425, 0.2617, 0.7782], ["Nb", 0.9253, 0.2943, 0.5682], ["O", 0.9292, 0.4846, 0.9697], ["Nb", 0.6148, 0.0696, 0.7095], ["O", 0.8268, 0.5868, 0.6578], ["Nb", 0.3361, 0.9022, 0.9235], ["O", 0.7452, 0.7851, 0.6795], ["O", 0.7742, 0.253, 0.4567], ["O", 0.7043, 0.5818, 0.957], ["O", 0.1327, 0.2341, 0.8173], ["O", 0.1466, 0.5705, 0.7786], ["O", 0.854, 0.3308, 0.5261], ["O", 0.018, 0.0286, 0.455], ["Nb", 0.7624, 0.023, 0.5564], ["O", 0.5935, 0.6213, 0.7162], ["Nb", 0.2231, 0.114, 0.8483], ["Nb", 0.6564, 0.672, 0.9208], ["O", 0.8842, 0.8889, 0.4242], ["O", 0.1067, 0.5947, 0.4232], ["O", 0.3831, 0.5194, 0.9358], ["O", 0.2013, 0.0852, 0.4992], ["O", 0.7538, 0.3833, 0.8531], ["O", 0.9213, 0.8671, 0.9627], ["O", 0.9839, 0.3867, 0.7637], ["O", 0.7493, 0.8008, 0.9149], ["O", 0.5508, 0.9855, 0.7518], ["O", 0.4858, 0.2677, 0.9124], ["O", 0.4669, 0.9917, 0.9315], ["Zr", 0.1729, 0.2543, 0.505], ["O", 0.2135, 0.9942, 0.9435], ["O", 0.5064, 0.504, 0.4584], ["Nb", 0.6816, 0.3425, 0.7369], ["O", 0.7572, 0.0141, 0.4707], ["O", 0.695, 0.5669, 0.5828], ["O", 0.6035, 0.9862, 0.6679], ["O", 0.7192, 0.7151, 0.8363], ["O", 0.3858, 0.6779, 0.7532], ["O", 0.3703, 0.5076, 0.7926], ["O", 0.7252, 0.1928, 0.8937], ["Nb", 0.0434, 0.5482, 0.9443], ["O", 0.4763, 0.1562, 0.7187], ["O", 0.5582, 0.6556, 0.5257], ["O", 0.3621, 0.0424, 0.8132], ["O", 0.0492, 0.3046, 0.4755], ["Zr", 0.3931, 0.3637, 0.8226], ["O", 0.8881, 0.4173, 0.6004], ["O", 0.1813, 0.7873, 0.7708], ["O", 0.1711, 0.0806, 0.4106], ["O", 0.9993, 0.5705, 0.895], ["O", 0.1341, 0.1337, 0.9932], ["Zr", 0.7626, 0.6438, 0.7083], ["O", 0.7491, 0.0128, 0.7344], ["O", 0.197, 0.8589, 0.4502], ["O", 0.5338, 0.7322, 0.9484], ["O", 0.8869, 0.2055, 0.8366], ["Nb", 0.3589, 0.3568, 0.9191], ["O", 0.7447, 0.0611, 0.8115], ["O", 0.2917, 0.2387, 0.4564], ["O", 0.3035, 0.9891, 0.8767], ["O", 0.5657, 0.7854, 0.6011], ["O", 0.7687, 0.5708, 0.8866], ["Zr", 0.9111, 0.0279, 0.8243], ["Nb", 0.9913, 0.263, 0.7992], ["Nb", 0.6671, 0.1498, 0.474], ["O", 0.3835, 0.0011, 0.4406], ["O", 0.6963, 0.877, 0.5444], ["Nb", 0.9931, 0.5395, 0.7847], ["O", 0.9704, 0.5348, 0.4937], ["O", 0.5968, 0.5894, 0.7924], ["O", 0.1069, 0.1143, 0.8814], ["Nb", 0.6534, 0.7253, 0.5635], ["O", 0.3559, 0.8656, 0.9791], ["O", 0.5937, 0.1099, 0.4311], ["Zr", 0.6929, 0.232, 0.8298], ["O", 0.3872, 0.3404, 0.9759], ["O", 0.6871, 0.2193, 0.7043], ["O", 0.2886, 0.6475, 0.8437], ["O", 0.6666, 0.1188, 0.5275], ["O", 0.0028, 0.2677, 0.957], ["O", 0.7215, 0.7803, 0.7594], ["O", 0.8543, 0.1606, 0.5784], ["O", 0.8574, 0.8846, 0.7992], ["O", 0.3104, 0.3721, 0.5096], ["O", 0.55, 0.1814, 0.7956], ["Nb", 0.8223, 0.7167, 0.8006], ["Nb", 0.424, 0.1345, 0.7673], ["O", 0.0032, 0.4399, 0.8298], ["O", 0.5788, 0.8947, 0.8137], ["Zr", 0.1129, 0.1453, 0.9372], ["Nb", 0.5031, 0.5663, 0.7544], ["Nb", 0.4619, 0.9355, 0.845], ["O", 0.6715, 0.6925, 0.4456], ["O", 0.9269, 0.0906, 0.9308], ["Nb", 0.9057, 0.9452, 0.4775], ["O", 0.3532, 0.4468, 0.873], ["O", 0.9208, 0.3535, 0.8976], ["Nb", 0.2304, 0.0118, 0.4534], ["Nb", 0.8335, 0.5765, 0.6072], ["O", 0.7354, 0.4762, 0.4801], ["O", 0.9628, 0.806, 0.4932], ["O", 0.7732, 0.3032, 0.9631], ["O", 0.0707, 0.6837, 0.968], ["Zr", 0.378, 0.6309, 0.8918], ["O", 0.351, 0.8294, 0.8093], ["O", 0.1351, 0.0007, 0.8151], ["O", 0.7661, 0.6707, 0.5173], ["O", 0.5341, 0.4057, 0.743], ["O", 0.545, 0.0571, 0.8661], ["Nb", 0.4084, 0.3511, 0.4705], ["O", 0.7558, 0.4585, 0.7168], ["O", 0.2868, 0.7489, 0.9186], ["O", 0.7812, 0.7489, 0.6013], ["O", 0.9522, 0.6283, 0.575], ["O", 0.8956, 0.9988, 0.5279], ["O", 0.975, 0.6805, 0.8145], ["O", 0.5794, 0.1596, 0.9758], ["O", 0.8996, 0.4183, 0.4198], ["Nb", 0.2446, 0.9264, 0.7848], ["Nb", 0.2784, 0.6649, 0.7933], ["O", 0.8198, 0.54, 0.8146], ["Zr", 0.5747, 0.1172, 0.9187], ["O", 0.3003, 0.0185, 0.7483], ["Nb", 0.6935, 0.9339, 0.7763], ["Nb", 0.8925, 0.4802, 0.8665], ["Nb", 0.8514, 0.2401, 0.926], ["O", 0.9712, 0.1227, 0.7786], ["O", 0.3762, 0.387, 0.418], ["Zr", 0.9, 0.3942, 0.4761], ["O", 0.4489, 0.8205, 0.8799], ["Nb", 0.8456, 0.9336, 0.9237], ["O", 0.7444, 0.9887, 0.6059], ["O", 0.8961, 0.9506, 0.8751], ["O", 0.1758, 0.4668, 0.9491], ["O", 0.7169, 0.0158, 0.9421], ["O", 0.2373, 0.2571, 0.9242], ["O", 0.7498, 0.3005, 0.7813], ["Nb", 0.6396, 0.5951, 0.4832], ["O", 0.5312, 0.2618, 0.4822], ["Zr", 0.9292, 0.6652, 0.5222]]}, "structure_after_r2scan": {"lattice_angstrom": [[11.782, 0.0, 0.0], [0.0, 11.782, 0.0], [0.0, 0.0, 36.553]], "sites_fractional": [["Ga", 0.011, 0.9972, 0.4027], ["In", 0.2496, 0.2467, 0.4007], ["Ga", 0.0061, 0.5064, 0.397], ["In", 0.1945, 0.7242, 0.4085], ["Ga", 0.4922, 0.0183, 0.4031], ["In", 0.7839, 0.285, 0.3988], ["Ga", 0.4783, 0.4897, 0.406], ["In", 0.7629, 0.7669, 0.4037], ["As", 0.1166, 0.3706, 0.3608], ["As", 0.3884, 0.1332, 0.3593], ["As", 0.1106, 0.8665, 0.3607], ["As", 0.3783, 0.6379, 0.3704], ["As", 0.6141, 0.3805, 0.3655], ["As", 0.8918, 0.1264, 0.3642], ["As", 0.6073, 0.8772, 0.367], ["As", 0.8805, 0.6314, 0.3614], ["Ga", 0.002, 0.2486, 0.3214], ["In", 0.25, 0.9984, 0.3234], ["Ga", 0.9963, 0.7485, 0.3207], ["In", 0.2564, 0.5046, 0.3248], ["Ga", 0.5054, 0.2543, 0.3216], ["In", 0.7474, 0.9993, 0.3248], ["Ga", 0.4981, 0.7504, 0.3247], ["In", 0.7482, 0.5017, 0.3226], ["As", 0.1151, 0.125, 0.282], ["As", 0.385, 0.375, 0.282], ["As", 0.1151, 0.625, 0.282], ["As", 0.385, 0.875, 0.282], ["As", 0.6151, 0.125, 0.282], ["As", 0.885, 0.375, 0.282], ["As", 0.6151, 0.625, 0.282], ["As", 0.885, 0.875, 0.282], ["Ga", 0.0, 0.0, 0.2417], ["In", 0.25, 0.25, 0.2417], ["Ga", 0.0, 0.5, 0.2417], ["In", 0.25, 0.75, 0.2417], ["Ga", 0.5, 0.0, 0.2417], ["In", 0.75, 0.25, 0.2417], ["Ga", 0.5, 0.5, 0.2417], ["In", 0.75, 0.75, 0.2417], ["As", 0.1151, 0.375, 0.2014], ["As", 0.385, 0.125, 0.2014], ["As", 0.1151, 0.875, 0.2014], ["As", 0.385, 0.625, 0.2014], ["As", 0.6151, 0.375, 0.2014], ["As", 0.885, 0.125, 0.2014], ["As", 0.6151, 0.875, 0.2014], ["As", 0.885, 0.625, 0.2014], ["Ga", 0.0, 0.25, 0.1612], ["In", 0.25, 0.0, 0.1612], ["Ga", 0.0, 0.75, 0.1612], ["In", 0.25, 0.5, 0.1612], ["Ga", 0.5, 0.25, 0.1612], ["In", 0.75, 0.0, 0.1612], ["Ga", 0.5, 0.75, 0.1612], ["In", 0.75, 0.5, 0.1612], ["As", 0.1151, 0.125, 0.1209], ["As", 0.385, 0.375, 0.1209], ["As", 0.1151, 0.625, 0.1209], ["As", 0.385, 0.875, 0.1209], ["As", 0.6151, 0.125, 0.1209], ["As", 0.885, 0.375, 0.1209], ["As", 0.6151, 0.625, 0.1209], ["As", 0.885, 0.875, 0.1209], ["Ga", 0.9967, 0.0003, 0.0805], ["In", 0.2475, 0.2525, 0.0801], ["Ga", 0.0014, 0.5035, 0.0788], ["In", 0.2525, 0.7431, 0.0791], ["Ga", 0.5005, 0.9984, 0.081], ["In", 0.7514, 0.2493, 0.0806], ["Ga", 0.5046, 0.4993, 0.0796], ["In", 0.7494, 0.7496, 0.079], ["As", 0.1322, 0.3913, 0.0383], ["As", 0.3818, 0.1176, 0.0425], ["As", 0.1096, 0.8704, 0.0423], ["As", 0.3948, 0.6234, 0.0363], ["As", 0.6171, 0.3723, 0.0389], ["As", 0.8852, 0.1261, 0.038], ["As", 0.6114, 0.878, 0.0373], ["As", 0.8766, 0.6208, 0.0378], ["Ga", 0.0379, 0.2371, 0.0061], ["In", 0.2525, 0.9841, 0.0034], ["Ga", 0.9915, 0.76, 0.0006], ["In", 0.3056, 0.479, 0.9903], ["Ga", 0.4931, 0.2432, 0.0031], ["In", 0.7099, 0.0428, 0.0012], ["Ga", 0.4822, 0.7703, 0.9953], ["In", 0.7776, 0.4542, 0.9958], ["Zr", 0.6722, 0.5168, 0.8427], ["O", 0.3359, 0.2077, 0.853], ["O", 0.8946, 0.6052, 0.7517], ["O", 0.0811, 0.2516, 0.5521], ["O", 0.5629, 0.5902, 0.8835], ["Zr", 0.6911, 0.8361, 0.6357], ["O", 0.5747, 0.367, 0.835], ["O", 0.3399, 0.2383, 0.7761], ["Nb", 0.9287, 0.2698, 0.5668], ["O", 0.9362, 0.4748, 0.9705], ["Nb", 0.6279, 0.0501, 0.7101], ["O", 0.8381, 0.5629, 0.6564], ["Nb", 0.3407, 0.8849, 0.9241], ["O", 0.7558, 0.7615, 0.6793], ["O", 0.7786, 0.2371, 0.4559], ["O", 0.703, 0.5561, 0.9563], ["O", 0.1385, 0.2135, 0.8179], ["O", 0.1597, 0.5467, 0.7776], ["O", 0.8581, 0.3031, 0.5243], ["O", 0.0202, 0.0175, 0.4558], ["Nb", 0.7641, 0.001, 0.5552], ["O", 0.611, 0.5945, 0.7161], ["Nb", 0.2324, 0.0905, 0.847], ["Nb", 0.6621, 0.6569, 0.9225], ["O", 0.8865, 0.8781, 0.4234], ["O", 0.1022, 0.5894, 0.4244], ["O", 0.388, 0.5048, 0.9341], ["O", 0.2085, 0.0696, 0.4993], ["O", 0.7697, 0.3718, 0.8531], ["O", 0.9307, 0.861, 0.9653], ["O", 0.9897, 0.3679, 0.7647], ["O", 0.7615, 0.7828, 0.9188], ["O", 0.5636, 0.9826, 0.7557], ["O", 0.4924, 0.2468, 0.9127], ["O", 0.472, 0.9732, 0.9323], ["Zr", 0.1805, 0.2378, 0.5052], ["O", 0.2192, 0.9795, 0.9429], ["O", 0.5117, 0.4891, 0.4589], ["Nb", 0.6982, 0.3192, 0.7365], ["O", 0.7608, 0.9987, 0.4703], ["O", 0.7007, 0.5444, 0.5828], ["O", 0.6105, 0.961, 0.67], ["O", 0.731, 0.7006, 0.8359], ["O", 0.4014, 0.654, 0.7526], ["O", 0.3882, 0.4817, 0.7918], ["O", 0.7283, 0.1815, 0.8938], ["Nb", 0.0511, 0.5388, 0.9454], ["O", 0.4927, 0.1443, 0.7197], ["O", 0.5644, 0.6339, 0.526], ["O", 0.3751, 0.0177, 0.8123], ["O", 0.0587, 0.2875, 0.474], ["Zr", 0.4139, 0.3309, 0.8206], ["O", 0.8918, 0.3945, 0.5981], ["O", 0.1981, 0.763, 0.7687], ["O", 0.1697, 0.0742, 0.4111], ["O", 0.0115, 0.56, 0.8954], ["O", 0.1412, 0.1237, 0.9919], ["Zr", 0.7784, 0.6192, 0.7067], ["O", 0.7591, 0.9896, 0.735], ["O", 0.1982, 0.8503, 0.4499], ["O", 0.5461, 0.7226, 0.9508], ["O", 0.8965, 0.1911, 0.8392], ["Nb", 0.3678, 0.34, 0.9179], ["O", 0.7463, 0.0469, 0.8138], ["O", 0.2979, 0.223, 0.4565], ["O", 0.3128, 0.9667, 0.8762], ["O", 0.5712, 0.7614, 0.6024], ["O", 0.7818, 0.5597, 0.8868], ["Zr", 0.9108, 0.0158, 0.8272], ["Nb", 0.998, 0.2453, 0.8004], ["Nb", 0.6711, 0.1342, 0.4735], ["O", 0.3863, 0.9885, 0.4391], ["O", 0.6938, 0.8543, 0.5444], ["Nb", 0.0046, 0.521, 0.7848], ["O", 0.9768, 0.513, 0.4952], ["O", 0.6102, 0.5703, 0.7924], ["O", 0.1176, 0.091, 0.8806], ["Nb", 0.657, 0.7038, 0.5637], ["O", 0.3577, 0.8509, 0.9798], ["O", 0.5982, 0.0959, 0.4306], ["Zr", 0.6972, 0.2257, 0.8326], ["O", 0.3948, 0.3296, 0.975], ["O", 0.7051, 0.1948, 0.7039], ["O", 0.2971, 0.6217, 0.8424], ["O", 0.6691, 0.0985, 0.5271], ["O", 0.0107, 0.2558, 0.956], ["O", 0.7312, 0.7641, 0.7609], ["O", 0.8581, 0.1362, 0.5774], ["O", 0.8638, 0.8694, 0.8014], ["O", 0.3167, 0.355, 0.5102], ["O", 0.5373, 0.1851, 0.8015], ["Nb", 0.8342, 0.6999, 0.8], ["Nb", 0.4295, 0.1166, 0.7665], ["O", 0.0151, 0.4244, 0.8301], ["O", 0.5878, 0.8731, 0.8141], ["Zr", 0.1187, 0.1321, 0.9361], ["Nb", 0.5186, 0.5432, 0.7543], ["Nb", 0.4714, 0.9144, 0.8457], ["O", 0.6785, 0.6787, 0.4461], ["O", 0.932, 0.0796, 0.9306], ["Nb", 0.9087, 0.9264, 0.4752], ["O", 0.371, 0.4221, 0.8715], ["O", 0.9275, 0.3446, 0.8992], ["Nb", 0.2348, 0.0012, 0.4529], ["Nb", 0.841, 0.5532, 0.6056], ["O", 0.7435, 0.4608, 0.4792], ["O", 0.9665, 0.7861, 0.4906], ["O", 0.7816, 0.2865, 0.9647], ["O", 0.0787, 0.6737, 0.9695], ["Zr", 0.387, 0.6141, 0.8903], ["O", 0.3622, 0.803, 0.8091], ["O", 0.1537, 0.9776, 0.8133], ["O", 0.7729, 0.6502, 0.5181], ["O", 0.5523, 0.3823, 0.7432], ["O", 0.5532, 0.0331, 0.8676], ["Nb", 0.4133, 0.337, 0.4707], ["O", 0.7757, 0.4335, 0.717], ["O", 0.2953, 0.7304, 0.9183], ["O", 0.7864, 0.7281, 0.6009], ["O", 0.9576, 0.6103, 0.5744], ["O", 0.895, 0.9694, 0.5277], ["O", 0.9909, 0.6642, 0.8127], ["O", 0.584, 0.1456, 0.9763], ["O", 0.902, 0.4063, 0.4199], ["Nb", 0.2607, 0.9012, 0.7833], ["Nb", 0.2923, 0.6378, 0.792], ["O", 0.8334, 0.5272, 0.8148], ["Zr", 0.5812, 0.0989, 0.9197], ["O", 0.3169, 0.9974, 0.7472], ["Nb", 0.7042, 0.9165, 0.7784], ["Nb", 0.9062, 0.4695, 0.8674], ["Nb", 0.8571, 0.2282, 0.9264], ["O", 0.975, 0.1029, 0.7812], ["O", 0.3747, 0.3788, 0.4192], ["Zr", 0.9085, 0.3742, 0.4755], ["O", 0.459, 0.7985, 0.8804], ["Nb", 0.8528, 0.9185, 0.9255], ["O", 0.7457, 0.9664, 0.6052], ["O", 0.9026, 0.9334, 0.877], ["O", 0.1809, 0.4548, 0.9499], ["O", 0.7242, 0.0022, 0.9433], ["O", 0.2434, 0.2432, 0.9226], ["O", 0.7573, 0.2771, 0.7822], ["Nb", 0.6471, 0.5784, 0.4828], ["O", 0.5355, 0.2466, 0.4821], ["Zr", 0.937, 0.6483, 0.5213]]}, "definitions": "The barrier for holes is the channel's valence edge less the insulator's, and that for electrons is the insulator's conduction edge less the channel's. By our own rule, the glass's valence edge passes over one filled level for every 20 anions, which in oxides usually puts it 0.2 to 0.7 eV under the highest, and with nitrogen can put it further. Its conduction edge passes over up to as many empty levels that are spread over fewer than ten atoms.", "run_times": ["r²SCAN and HSE06 on the channel's crystal in our DFT code (8 atoms): 279 s on 16 vCPUs (AMD EPYC).", "melt, quench and vibrations of the glass with PET-MAD, 6 runs (97 atoms): 950 to 1,126 s each on 4 vCPUs (Intel Xeon).", "r²SCAN relaxation of the glass in our DFT code, 6 runs (97 atoms): 210 to 1,498 s each on 16 vCPUs (AMD EPYC, Intel Xeon).", "levels of the glass in our DFT code, once with HSE06 and twice with dielectric-dependent PBE0, 6 runs (97 atoms): 181 to 534 s each on 16 vCPUs (AMD EPYC, Intel Xeon).", "melt and quench of the insulator on the channel with PET-MAD, 10 runs (234 atoms): 508 to 1,313 s each on 16 vCPUs (AMD EPYC, Intel Xeon).", "r²SCAN relaxation of the stack in our DFT code, 10 runs (234 atoms): 307 to 776 s each on 16 vCPUs (AMD EPYC, Intel Xeon)."]}